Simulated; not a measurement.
{"formula": "SrCaCdP2", "space_group": "Cmc2_1", "property": "lattice thermal conductivity", "of": {"temperature_K": 600}, "method": {"name": "the phonons' Boltzmann equation with three-phonon, four-phonon and isotope scattering, and wave-like tunnelling between branches, on forces from r²SCAN+rVV10", "program": "The DFT code, phono3py 4.13 and FourPhonon 1.3, with our own scripts for the force constants", "known_error": "In our test of r²SCAN near 300 K on 7 crystals with such strongly damped phonons, it was typically a factor of 1.4 from the measured value, and mostly too low."}, "notes": ["The crystal is taken as perfectly ordered, and any mixing of its elements on one kind of site, as in a solid solution, would usually lower the conductivity, and greatly if their masses differ widely.", "The conductivity is a mean over directions, for the perfect lattice as it is at 0 K, whether or not that survives to this temperature.", "The force constants were fitted to the forces in 142 randomly displaced supercells, with Born charges found by perturbation theory with r²SCAN.", "The strongest bonds set the cubic forces' share, which says little of a loosely held atom.", "The carriers' medians are weighted by the heat that each mode carries, and that of the free path needn't be the product of the other two. These medians follow whichever modes still carry the heat, so more scattering can raise them.", "Branches are counted from the lowest at each wavevector.", "The phonons' mesh has 810 wavevectors, and a listed mode's share of the heat is that of all its equivalent wavevectors together. The modes nearest Γ also stand for the longer waves that the mesh misses, so their shares, and those of the lowest frequencies, depend on the mesh.", "Tunnelling between branches is in the conductivity, and is left out of the shares of the heat and of the medians.", "Wavevectors q are in the reciprocal axes of the conventional cell. After ≡ comes the shortest equivalent one.", "The remaining notes are on the crystal's structure and ground state.", "The gap in r²SCAN+rVV10 is typically 20 to 30% too narrow, by our tests."], "caution": "Some of these results are doubtful; see the notes after them.", "values": {"conductivity_W_per_m_K": 1.4, "conductivity_by_axis_W_per_m_K": {"a": 1.9, "b": 1.1, "c": 1.2}, "isotopically_pure_conductivity_W_per_m_K": 1.4, "conductivity_in_100_nm_grains_W_per_m_K": 1.1, "conductivity_by_axis_within_one_100_nm_grain_W_per_m_K": {"a": 1.5, "b": 0.88, "c": 0.91}, "frequency_below_which_heat_is_carried_in_100_nm_grains_cm-1": {"50%": 50, "90%": 162}, "percent_of_heat_by_the_lowest_three_branches_in_100_nm_grains": 73, "lattice_thermal_diffusivity_mm2_per_s": 0.85, "isochoric_heat_capacity_MJ_per_m3_K": 1.65, "heat_carriers": {"median_free_path_nm": 23, "median_speed_km_per_s": 2.6, "median_lifetime_ps": 7.2, "percent_of_heat_capacity_that_carries_half_the_heat": 0.53}, "frequency_below_which_heat_is_carried_cm-1": {"50%": 44, "90%": 126}, "percent_of_heat_by_frequency_cm-1": {"0 to 40": 48, "40 to 60": 23, "60 to 80": 13, "80 to 100": 4, "100 to 120": 2, "120 to 140": 1, "140 to 160": 2, "160 to 180": 2, "180 to 200": 1, "over 200": 5}, "percent_of_heat_by_branch": {"1": 23, "2": 27, "3": 30, "4": 3, "5": 2, "6": 2, "7 to 30": 14}, "modes_that_carry_the_most_heat": [{"branch": 3, "at": "q = (1/15, 0, 0)", "equivalent_wavevectors": 2, "frequency_cm-1": 29, "speed_km_per_s": 5.4, "lifetime_ps": 25, "percent_of_heat": 3.9}, {"branch": 3, "at": "q = (1/15, 1/3, 1/9)", "equivalent_wavevectors": 8, "frequency_cm-1": 50, "speed_km_per_s": 4.7, "lifetime_ps": 7.2, "percent_of_heat": 3.2}, {"branch": 3, "at": "q = (1/15, 0, 1/9)", "equivalent_wavevectors": 4, "frequency_cm-1": 37, "speed_km_per_s": 4.9, "lifetime_ps": 12, "percent_of_heat": 2.9}, {"branch": 3, "at": "q = (0, 0, 1/9)", "equivalent_wavevectors": 2, "frequency_cm-1": 21, "speed_km_per_s": 3.6, "lifetime_ps": 39, "percent_of_heat": 2.9}, {"branch": 2, "at": "q = (1/15, 1/3, 1/9)", "equivalent_wavevectors": 8, "frequency_cm-1": 29, "speed_km_per_s": 2.8, "lifetime_ps": 17, "percent_of_heat": 2.7}, {"branch": 3, "at": "q = (0, 1/3, 1/9)", "equivalent_wavevectors": 4, "frequency_cm-1": 40, "speed_km_per_s": 4.5, "lifetime_ps": 11, "percent_of_heat": 2.5}, {"branch": 2, "at": "q = (1/15, 1/3, 0)", "equivalent_wavevectors": 4, "frequency_cm-1": 24, "speed_km_per_s": 2.8, "lifetime_ps": 26, "percent_of_heat": 2.3}, {"branch": 3, "at": "q = (1/15, 1/3, 0)", "equivalent_wavevectors": 4, "frequency_cm-1": 45, "speed_km_per_s": 5.1, "lifetime_ps": 7.3, "percent_of_heat": 2.2}], "heat_capacity_weighted_anharmonic_linewidth_percent_of_frequency": 4.7, "cubic_forces_at_classical_thermal_displacements_percent_of_harmonic": 26, "four_phonon_percent_of_heat_carrying_phonons_scattering": 12, "tunnelling_percent_of_conductivity": 13}, "structure": {"cell": {"a": 4.261, "b": 16.731, "c": 6.913}, "sites": [["Sr", "4a", 0, 0.199, 0], ["Ca", "4a", 0, 0.0296, 0.3184], ["Cd", "4a", 0, 0.4023, 0.1529], ["P", "4a", 0, 0.1727, 0.5435], ["P", "4a", 0, 0.4416, 0.5287]], "relaxed_in": "r²SCAN+rVV10", "starting_structure": "a calculated one, made by putting other elements into a structure from the Materials Project or the Crystallography Open Database and relaxing it with the learned potential PET-OMat"}, "ground_state": {"method": "r²SCAN+rVV10", "program": "dft", "energy_above_hull_meV_per_atom": 0, "magnetic_order": "none"}, "notes_on_the_results": {"notes": ["The conductivity would be 12% higher without four-phonon scattering, and unchanged in the relaxation-time approximation.", "Our own correction for the longest sound waves, which phono3py's mesh samples poorly, gives 13% of the conductivity.", "The grains' walls are taken to scatter every phonon. The conductivity in grains includes 0.18 W/(m K) of tunnelling, which was calculated again with the walls' scattering added to the modes' widths. The values by axis within one grain include tunnelling.", "Tunnelling isn't calculated again for the mean values without four-phonon scattering and with one isotope of each element, but is held at 0.18 W/(m K).", "By the fitted force constants, the lowest optical mode at Γ is 74 cm⁻¹, with 59% of its kinetic energy on Sr and 31% on Cd; and the lowest mode of the waves that double the cell, at q = (1, 0, 1/2) ≡ (0, 1, 1/2), is 42 cm⁻¹, with 48% of its kinetic energy on Sr, 33% on Cd and 13% on P. A mode can be low because its atoms are heavy, so these shares needn't show which atom is held most loosely.", "At 600 K its phonons are strongly damped. Heat then also shifts their frequencies, which is left out, and can change the value by a third or more.", "A separate calculation of its harmonic spectrum, by frozen waves, found no imaginary mode at its own wavevectors."]}, "run_times": {"this_property": ["Drawing of randomly displaced supercells: 1 s on 4 vCPUs (AMD EPYC).", "r²SCAN+rVV10 single point, 116 runs: from 5 s (40 atoms, 6 k-points) to 72 s (50 atoms, 24 k-points) on 16 vCPUs, summing to 29 min.", "r²SCAN+rVV10 single point, 30 runs (30 atoms): from 20 s to 36 s (both of those: 2×2×2 k-mesh) on 4 vCPUs (Intel Xeon), summing to 14 min.", "r²SCAN DFPT permittivity and Born charges with their ground state (10 atoms, 60 k-points, 200-point k-mesh for the density and further k-points of its own for the field's response): 2.2 min on 16 vCPUs (Intel Xeon).", "phono3py and FourPhonon, phonon Boltzmann transport with three-phonon scattering and randomly sampled four-phonon processes, after a fit of force constants to given forces (10 atoms, 810 three-phonon q-points): 2.7 min on 16 vCPUs (AMD EPYC).", "Together these used 10 vCPU-hours."]}}